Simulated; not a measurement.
{"formula": "C19H8AuCl10Tl", "space_group": "P-1", "property": "Mössbauer parameters", "of": {"nucleus": "197Au"}, "method": {"name": "r²SCAN+rVV10", "program": "dft", "known_error": "Those of linear gold(I) were 11 to 38% too small, and those of square-planar gold(III) up to 1.9 mm/s off, most of all where the measured one is near zero."}, "notes": ["Spin–orbit coupling is left out, which can move the gradients at and beside Tl and Au. In our tests it moved some heavy elements' by next to nothing, and Bi's in Bi₂Se₃ by over half.", "The line was fitted to shifts from −1.47 to +2.45 mm/s, so one outside that range may be further off.", "The remaining notes are on the crystal's structure and ground state.", "In a crystal of molecules, the gap in r²SCAN+rVV10 was typically 35 to 45% narrower than by G₀W₀ in our tests.", "With spin–orbit coupling a gap in r²SCAN+rVV10 is usually too narrow, so it needn't be nearer the real one than the gap without."], "caution": "The crystal's structure or ground state is in some doubt; see the notes after the results.", "structure": {"cell": {"a": 8.315, "b": 10.278, "c": 14.578, "alpha": 76.94, "beta": 75.61, "gamma": 80.12}, "sites": [["Tl", "2i", 0.0956, 0.2096, 0.1676], ["Au", "2i", 0.4199, 0.0607, 0.1017], ["C", "2i", 0.0098, 0.26, 0.3925], ["C", "2i", 0.0667, 0.0259, 0.3836], ["C", "2i", 0.0948, 0.9725, 0.6278], ["C", "2i", 0.1225, 0.1423, 0.3926], ["C", "2i", 0.1534, 0.7384, 0.6169], ["C", "2i", 0.1623, 0.7249, 0.2868], ["C", "2i", 0.2059, 0.8542, 0.6283], ["C", "2i", 0.2086, 0.836, 0.215], ["C", "2i", 0.2634, 0.6707, 0.3532], ["C", "2i", 0.2987, 0.1391, 0.4022], ["C", "2i", 0.3195, 0.5981, 0.0624], ["C", "2i", 0.3513, 0.8965, 0.2057], ["C", "2i", 0.3712, 0.7125, 0.9964], ["C", "2i", 0.3961, 0.2978, 0.9354], ["C", "2i", 0.4061, 0.7295, 0.348], ["C", "2i", 0.4138, 0.5354, 0.131], ["C", "2i", 0.441, 0.4135, 0.8686], ["C", "2i", 0.4464, 0.8406, 0.2751], ["C", "2i", 0.4877, 0.2306, 0.0041], ["H", "2i", 0.0493, 0.3512, 0.4004], ["H", "2i", 0.135, 0.0644, 0.6342], ["H", "2i", 0.1502, 0.9324, 0.3878], ["H", "2i", 0.2397, 0.6467, 0.6144], ["H", "2i", 0.3324, 0.8527, 0.6364], ["H", "2i", 0.3146, 0.2277, 0.4269], ["H", "2i", 0.3351, 0.0493, 0.4528], ["H", "2i", 0.3868, 0.1347, 0.333], ["Cl", "2i", 0.0167, 0.3436, 0.7045], ["Cl", "2i", 0.0761, 0.9049, 0.1359], ["Cl", "2i", 0.1417, 0.535, 0.0606], ["Cl", "2i", 0.2112, 0.5338, 0.4418], ["Cl", "2i", 0.2176, 0.235, 0.9318], ["Cl", "2i", 0.2544, 0.7892, 0.9107], ["Cl", "2i", 0.3214, 0.4932, 0.7867], ["Cl", "2i", 0.3516, 0.3977, 0.2159], ["Cl", "2i", 0.3785, 0.087, 0.728], ["Cl", "2i", 0.4715, 0.3364, 0.5696]], "relaxed_in": "r²SCAN+rVV10", "starting_structure": "a measured one from the Crystallography Open Database"}, "values": {"sites": {"Au": {"isomer_shift_mm_per_s": null, "quadrupole_splitting_mm_per_s": -9.73, "Vzz_1e21_V_per_m2": -91.4, "asymmetry": 0.14, "Vzz_axis": "towards a neighbouring C"}}}, "ground_state": {"method": "r²SCAN+rVV10", "program": "dft", "energy_above_hull_meV_per_atom": 294, "magnetic_order": "none"}, "notes_on_the_results": {"notes": ["The parameters are for atoms at rest. Velocities are for the γ ray of 77.3 keV. The splitting has the sign of eQVzz, for the ground level's tabulated quadrupole moment Q of +547 mb (Stone, IAEA, INDC(NDS)-0833, 2021).", "At Au the isomer shift comes out as +5.30 mm/s.", "By Löwdin's projections in the DFT code, Au's d orbitals hold 9.52 electrons, and dxy + dx²−y² − (dxz + dyz)/2 − dz² is +0.34, with z along the axis of Vzz. These counts move charge from anions to cations, so they compare only between sites with like neighbours, and to about 0.03 electron. A positive imbalance makes Vzz more positive, but uneven p orbitals, which aren't counted, often outweigh it.", "The isomer shift is against a source in Pt, from the density at the nucleus by a straight line that is fitted to the measured shifts of 12 sites. It misses those by nearly a fifth of their range, so the shift isn't given as a value.", "The remaining notes are on the crystal's structure and ground state.", "The ground state's band edges weren't searched for again with spin–orbit coupling, so its gap with that may be too wide."]}, "run_times": {"this_property": ["r²SCAN+rVV10 single point with electric field gradients (78 atoms, 36 k-points): 26 s on 16 vCPUs (Intel Xeon).", "r²SCAN+rVV10 single point (78 atoms, 36 k-points): 2.0 min on 16 vCPUs (Intel Xeon).", "Together these used 39 vCPU-minutes."]}}